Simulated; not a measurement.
{"formula": "ZnNiMoO(PO4)2", "space_group": "Pnma", "property": "Bader charges", "method": {"name": "r²SCAN+U (U = 2.4 eV on Ni and 2.7 eV on Mo), with Bader's analysis of the density", "program": "our DFT code", "known_error": "In our tests on over 100 crystals, our DFT code's and VASP's mean charges of an element differed by 0.01 e in the median, and by about 0.3 e at most, in perchlorates, where our DFT code's match a calculation with all the electrons."}, "notes": ["Sites are numbered by element in the order of the structure's list, and are given only where an element's atoms differ by 0.05 e or more.", "A Bader charge is not an oxidation state: in a salt it's usually smaller, and in an alloy it also counts how the atoms share the space.", "Our own script averages the atoms' charges, and gives any maximum of the density on a bond between two like atoms of a non-metal or metalloid to those atoms.", "The remaining notes are on the crystal's structure and ground state.", "The gap in r²SCAN+U may be too narrow, but a U on Mo or W can also open a gap in a crystal that is really a metal.", "r²SCAN+U can choose the wrong magnetic order, or give one to a crystal that really has none."], "caution": "The crystal's structure or ground state is in some doubt; see the notes after the results.", "values": {"mean_charges_e": {"Zn": 1.46, "Ni": 1.39, "Mo": 2.42, "P": 3.89, "O": -1.45}, "charges_of_unlike_sites_e": {"P1": 3.86, "P2": 3.91, "O1": -1.46, "O2": -1.18, "O3": -1.44, "O4": -1.48, "O5": -1.51, "O6": -1.49, "O7": -1.5}, "mean_basin_volumes_Å3": {"Zn": 11.5, "Ni": 9.1, "Mo": 11.0, "P": 2.8, "O": 14.6}}, "structure": {"cell": {"a": 14.207, "b": 6.383, "c": 7.432}, "sites": [["Zn", "4c", 0.1856, 0.25, 0.0445], ["Ni", "4a", 0, 0, 0], ["Mo", "4c", 0.1179, 0.25, 0.6366], ["P", "4c", 0.3113, 0.25, 0.6332], ["P", "4c", 0.4258, 0.25, 0.1509], ["O", "4c", 0.0059, 0.25, 0.4882], ["O", "4c", 0.0677, 0.25, 0.8753], ["O", "4c", 0.2368, 0.25, 0.4813], ["O", "4c", 0.2464, 0.25, 0.8018], ["O", "4c", 0.4714, 0.25, 0.3373], ["O", "8d", 0.1309, 0.545, 0.1261], ["O", "8d", 0.1393, 0.5645, 0.6238]], "relaxed_in": "r²SCAN+U (U = 2.4 eV on Ni and 2.7 eV on Mo)", "starting_structure": "a calculated one from the Materials Project"}, "ground_state": {"method": "r²SCAN+U", "program": "our DFT code", "energy_above_hull_meV_per_atom": 69, "magnetic_order": "ferrimagnetic"}, "notes_on_the_results": {"notes": ["The remaining notes are on the crystal's structure and ground state.", "The crystal's relaxation moved far from the starting structure."]}, "run_times": {"this_property": ["Our DFT code, r²SCAN+U single point with Bader charges (56 atoms, 64 k-points, spin-polarised): 92 s on 16 vCPUs (AMD EPYC)."]}}